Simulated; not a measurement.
{"formula": "Bi2MnTe4", "space_group": "R-3m", "property": "the elastic constants, and the bulk, shear and Young's moduli, in a hybrid", "method": {"name": "small strains in a hybrid, starting from the crystal as relaxed in PBE0", "program": "dft", "run_in": "PBE0", "as_run": ["The DFT code strained the relaxed crystal in PBE0. Its stresses aren't corrected for its coarse k-mesh, since we make no such correction for a magnetic insulator."], "by_quantity": ["bulk modulus: PBE0, Hill's mean"], "in_general": "The crystal is strained slightly along each independent direction, in the hybrid that relaxed it and its own magnetic order. Each cell's atoms are relaxed on a coarse k-mesh, and r²SCAN's change of stress on a fine one corrects for that, except in a magnetic or correlated insulator, or where a strain nearly closes r²SCAN's gap. The moduli are Hill's means at 0 K. The DFT code relaxes the crystal and each strained cell's atoms, and gives the stresses. Our own scripts combine them and fit the constants."}, "notes": ["The DFT code strained the relaxed crystal in PBE0. Its stresses aren't corrected for its coarse k-mesh, since we make no such correction for a magnetic insulator."], "caution": "Some of these results are doubtful; see the notes after them.", "values": {"bulk_modulus_in_GPa": 17, "shear_modulus_in_GPa": 12, "Young's_modulus_in_GPa": 29}, "structure": {"cell": {"a": 4.334, "c": 42.86}, "sites": [["Bi", "6c", 0, 0, 0.4195], ["Mn", "3a", 0, 0, 0], ["Te", "6c", 0, 0, 0.1259], ["Te", "6c", 0, 0, 0.2968]], "relaxed_in": "PBE0", "starting_structure": "a measured one from the Crystallography Open Database"}, "notes_on_the_results": {"notes": ["Elastic constants in GPa (atoms relaxed under strains of about 1%, x along a and y in the plane of a and b): C₁₁ = 62.6, C₁₂ = 19.2, C₁₃ = 6.6, C₃₃ = 12.4, C₄₄ = 6.9, C₁₄ = 1.8.", "A polycrystal, by Hill's mean: bulk modulus 17.0 GPa, shear modulus 11.7 GPa, Young's modulus 28.6 GPa, Poisson's ratio 0.22. The crystal is so anisotropic that the mean is only a rough guide, since Reuss's and Voigt's bounds put the bulk modulus between 11.6 and 22.5 GPa and the shear modulus between 9.3 and 14.1 GPa."]}, "run_times": {"this_calculation": ["PBE0 relaxation in a fixed cell for the elastic constants, 5 runs (14 atoms, 25 k-points, spin-polarised): from 4.1 min (1 step) to 63 min (5 steps) on 16 vCPUs, summing to 3.1 h."]}}